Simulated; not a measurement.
{"formula": "MgVSi2O6", "space_group": "C2/c", "property": "electric field gradients and quadrupole couplings", "method": {"name": "r²SCAN+U (U = 1 eV on V)", "program": "dft", "known_error": "In our tests on 74 crystals, none a known magnet or with a U, 83 quadrupole couplings lay typically 10% from the measured ones, but small ones can be far off, and in four salts with nearly degenerate d orbitals Fe's Mössbauer splittings were mostly 1.6 to 3 times too large."}, "notes": ["The gradients are for atoms at rest. Vzz is the tensor's principal value of largest size. A coupling is the size of eQVzz/h, for the isotope's tabulated quadrupole moment Q (Stone, IAEA, INDC(NDS)-0833, 2021). A site's number counts its element's sites in the structure's order.", "The gradients are those of the magnetic state, whose order, uneven filling of the orbitals or slight distortion can give a site a gradient or an asymmetry that the structure's symmetry forbids. Where it makes a site's atoms differ, the largest is given. An NQR line leaves out the hyperfine field of that order, which would split it.", "The remaining notes are on the crystal's structure and ground state.", "In our tests on oxides, the gap in r²SCAN with a U missed measured ones by 0.5 eV on average, and was about as often too wide as too narrow.", "r²SCAN+U can choose the wrong magnetic order, or give one to a crystal that really has none."], "caution": "The crystal's structure or ground state is in some doubt; see the notes after the results.", "values": {"sites": {"Mg": {"Vzz_1e21_V_per_m2": -2.5, "asymmetry": 0.08, "isotope": "25Mg", "quadrupole_coupling_size_MHz": 12.0, "highest_NQR_line_MHz": 3.61}, "V": {"Vzz_1e21_V_per_m2": 0.73, "asymmetry": 0.07, "Vzz_axis": "at 53° to its shortest bond (to O)", "isotope": "51V", "quadrupole_coupling_size_MHz": 0.924, "highest_NQR_line_MHz": 0.198}, "Si": {"Vzz_1e21_V_per_m2": -3.84, "asymmetry": 0.44}, "O1": {"Vzz_1e21_V_per_m2": 5.4, "asymmetry": 0.51, "isotope": "17O", "quadrupole_coupling_size_MHz": 3.34, "highest_NQR_line_MHz": 0.958}, "O2": {"Vzz_1e21_V_per_m2": 4.81, "asymmetry": 0.33, "isotope": "17O", "quadrupole_coupling_size_MHz": 2.98, "highest_NQR_line_MHz": 0.874}, "O3": {"Vzz_1e21_V_per_m2": 8.13, "asymmetry": 0.68, "isotope": "17O", "quadrupole_coupling_size_MHz": 5.03, "highest_NQR_line_MHz": 1.4}}}, "structure": {"cell": {"a": 10.124, "b": 8.864, "c": 5.326, "beta": 111.87}, "sites": [["Mg", "4e", 0, 0.263, 0.25], ["V", "4e", 0, 0.9098, 0.25], ["Si", "8f", 0.2056, 0.4102, 0.697], ["O", "8f", 0.1184, 0.2569, 0.6509], ["O", "8f", 0.1226, 0.0982, 0.1743], ["O", "8f", 0.1524, 0.5297, 0.8779]], "relaxed_in": "r²SCAN+U (U = 1 eV on V)", "starting_structure": "a calculated one from the Materials Project"}, "ground_state": {"method": "r²SCAN+U", "program": "dft", "energy_above_hull_meV_per_atom": 21, "magnetic_order": "antiferromagnetic"}, "notes_on_the_results": {"notes": ["By Löwdin's projections, V's d orbitals hold 3.58 electrons, and dxy + dx²−y² − (dxz + dyz)/2 − dz² is −0.03, with z along the axis of Vzz. These counts move charge from anions to cations, so they compare only between sites with like neighbours, and to about 0.03 electron. A positive imbalance makes Vzz more positive, but uneven p orbitals, which aren't counted, often outweigh it.", "The remaining notes are on the crystal's structure and ground state.", "The crystal's relaxation moved far from the starting structure."]}, "run_times": {"this_property": ["r²SCAN+U single point with electric field gradients (20 atoms, 175 k-points, spin-polarised): 42 s on 16 vCPUs (AMD EPYC).", "r²SCAN+U single point (20 atoms, 175 k-points, spin-polarised): 44 s on 16 vCPUs (AMD EPYC).", "Together these used 23 vCPU-minutes."]}}